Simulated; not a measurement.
{"formula": "LaPdCuSi2", "space_group": "I-4m2", "property": "optical response and colour of a metal", "method": {"name": "r²SCAN", "program": "dft", "known_error": "In our tests on 21 metals, its reflectance near 633 nm missed the measured one by 4 percentage points in the median, but by 19 to 28 in copper, TiN and AuAl₂, and in an earlier test by 38 in VN."}, "notes": ["The spectrum is that of independent particles, without local fields or spin–orbit coupling. The free electrons' damping isn't calculated, but taken as 0.1 eV. The transitions between bands are smeared by 0.1 eV, and their lifetimes, which would smooth peaks and dips, are left out.", "A reflectance is a flat surface's at normal incidence, and the colour is that of its mirror reflection in daylight. They and ε are means over polarisations. The film is free-standing and has that mean ε, and the sunlight is AM1.5G. The sphere is far smaller than the wavelength, and a value for a range is a mean over photon energy.", "r²SCAN puts the filled d bands of Cu too high, so any transitions from them begin too low, in a true metal by some tenths of an eV. r²SCAN misplaces the f levels of La, so the transitions from or to them are unreliable.", "The lowest plasmon is taken as the first energy at which ε₁ rises through zero with an ε₂ under 2, or under 5 if that zero is sharp. The strongest peak of energy loss can lie far higher. Over 8 eV ε₁ often grazes zero, so the plasmon can be many eV wide, and another zero could have counted. Its energy hasn't been tested against measurement."], "structure": {"cell": {"a": 4.225, "c": 9.932}, "sites": [["La", "2a", 0, 0, 0], ["Pd", "2c", 0, 0.5, 0.25], ["Cu", "2d", 0, 0.5, 0.75], ["Si", "4e", 0, 0, 0.3777]], "relaxed_in": "r²SCAN", "starting_structure": "a calculated one, made by putting other elements into a structure from the Materials Project or the Crystallography Open Database and relaxing it with the learned potential PET-OMat"}, "values": {"unscreened_plasma_energy_of_free_electrons_eV": 5.39, "least_unscreened_plasma_energy_over_polarisations_eV": 4.95, "polarisation_of_plasmon_and_onset": "along c", "lowest_plasmon_eV": 14.34, "interband_onset_eV": null, "reflectance_percent": {"450 nm": 41, "550 nm": 43, "633 nm": 46, "650 nm": 47}, "permittivity_at_633_nm": {"ε1": -0.18, "ε2": 12}, "interband_ε2": {"0.5 eV": 22, "0.75 eV": 27, "1 eV": 20, "1.25 eV": 12, "1.5 eV": 14, "2 eV": 11, "3 eV": 11, "5 eV": 8.7}, "plasmonic_quality_−ε1/ε2_at_633_nm": 0.02, "colour_CIELAB": {"L*": 72, "a*": 0, "b*": 2, "C*": 2}, "sunlight_absorbed_by_an_opaque_piece_percent": 45, "daylight_through_a_10_nm_film_percent": 35, "width_of_hyperbolic_range_eV": 0.0, "absorption_of_a_small_sphere_in_water_um2_per_um3": {"400 to 700 nm": 19, "700 to 1350 nm": 8.2}, "mean_interband_ε2_from_800_to_2500_nm": 19}, "ground_state": {"method": "r²SCAN", "program": "dft", "energy_above_hull_meV_per_atom": 0, "magnetic_order": "none"}, "notes_on_the_results": {"notes": ["The free electrons' plasma energy is 5.39 eV (5.0 across c and 6.2 along c). The plasmon is given for light polarised along c, where the crystal conducts best. That polarisation's ε₁ first rises through zero at 2.33 eV, but with an ε₂ of 10 that is too damped to count as a plasmon. The lowest zero that is sharp, or has little loss, is the plasmon at 14.34 eV.", "Up to 8 eV, the mean ε₂ of the transitions between bands has local peaks of 28 at 0.8 eV and 9.5 at 5.9 eV. For light polarised along c, the ε₂ of the transitions between bands is already over 1 at 0.3 eV, the lowest energy that is looked at, so no onset is given. A clear window, in which it stays under 1 just above the plasmon, is looked for only where the plasmon lies under 5 eV.", "At 633 nm, by axis, ε is 0.33 + 12i across c and −1.2 + 12i along c. Depending on the polarisation, it reflects 45% across c and 47% along c, a contrast of 2 points.", "The absorption of a small sphere of it in water has no strong, clear peak between 0.5 and 5 eV, but rises to 47 μm² per μm³ by 5 eV. The sphere's plasmon needs ε₁ near −3.5 and a small ε₂.", "From 1.94 eV to 2.33 eV, ε₁ is negative for one polarisation and positive for another, and that is the widest of several such stretches. But to count as hyperbolic it has to be larger in size than ε₂ in both, and no such range is 0.05 eV wide. Within that stretch it comes nearest at 2.08 eV, where ε is 2.4 + 12i across c and −1.3 + 11i along c."]}, "run_times": {"this_property": ["r²SCAN single point with independent-particle optics (5 atoms, 600 k-points, 73 bands, k·p interpolation between the k-points): 47 s on 4 vCPUs (AMD EPYC)."]}}